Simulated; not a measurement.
{"formula": "NH4Au(SCN)2", "space_group": "C2/c", "property": "refractive index and optical absorption", "method": {"name": "r²SCAN+rVV10 by independent particles, moved to HSE06's gap, without excitons, local fields, phonons or spin–orbit coupling", "program": "dft", "known_error": "In our tests on three crystals of molecules or rare-gas atoms the refractive index was 6 to 9% too high, partly because their relaxed cells are denser than the measured ones."}, "notes": ["Local fields, which are strong in a molecule or a molecular ion, would lower the index most along its bonds, and can halve the birefringence. If p, d or f levels of Au form a band edge, spin–orbit coupling mixes them, which can shrink the spread between polarisations.", "The onsets rest on HSE06's gap, which is too narrow in such crystals, and leave out excitons, which lower a real edge and so take back much of that error, or reverse it. In our two tests, that gap lay 0.3 and 0.4 eV above the measured edge of absorption.", "Coordinates of k are in the reciprocal axes of the conventional cell.", "The remaining notes are on the crystal's structure and ground state.", "In a crystal of molecules, the gap in r²SCAN+rVV10 was typically 35 to 45% narrower than by G₀W₀ in our tests.", "With spin–orbit coupling a gap in r²SCAN+rVV10 is usually too narrow, so it needn't be nearer the real one than the gap without."], "caution": "Some of these results are doubtful; see the notes after them.", "values": {"refractive_index_at_long_wavelengths": 2.03, "electronic_permittivity": 4.12, "refractive_index_at_589_nm": 2.12, "refractive_index_at_589_nm_by_polarisation": {"at 3° from a": 1.9, "nearly perpendicular to the ab plane": 2.14, "along b": 2.3}, "birefringence_at_long_wavelengths": 0.313, "birefringence_at_589_nm": 0.396, "abbe_number": 15, "onset_of_direct_absorption_at_1_per_μm_eV": 3.51, "onset_above_band_gap_eV": 0.0, "onset_of_direct_absorption_at_10_per_μm_eV": 3.62, "direct_absorption_at_589_nm_per_μm": 0, "efficiency_of_an_ideal_solar_cell_0.5_μm_thick_by_direct_absorption_percent": 1.2}, "structure": {"cell": {"a": 12.832, "b": 6.212, "c": 17.639, "beta": 110.49}, "sites": [["Au", "4e", 0, 0.1783, 0.25], ["Au", "4e", 0, 0.6768, 0.25], ["C", "8f", 0.0128, 0.0479, 0.9123], ["C", "8f", 0.2317, 0.4511, 0.8636], ["N", "8f", 0.0135, 0.2246, 0.9355], ["N", "8f", 0.1712, 0.496, 0.5538], ["N", "8f", 0.235, 0.0395, 0.5741], ["H", "8f", 0.1204, 0.3733, 0.5594], ["H", "8f", 0.1213, 0.3799, 0.022], ["H", "8f", 0.2206, 0.4535, 0.1102], ["H", "8f", 0.2187, 0.4444, 0.5209], ["S", "8f", 0.0121, 0.2049, 0.3835], ["S", "8f", 0.1899, 0.3128, 0.7775]], "relaxed_in": "r²SCAN+rVV10", "starting_structure": "a measured one from the Crystallography Open Database"}, "ground_state": {"method": "r²SCAN+rVV10", "program": "dft", "energy_above_hull_meV_per_atom": 158, "magnetic_order": "none"}, "notes_on_the_results": {"notes": ["Every transition is moved up by 0.61 eV, which makes the least direct gap 3.51 eV, as in HSE06. That is also its band gap.", "The transition across r²SCAN+rVV10's least direct gap, at the zone-boundary point k = (1, 0, 0), is allowed: its Kane energy 2|p|²/m is 1.55 eV, as a mean over polarisations. That is summed over the 2 transitions within about 0.03 eV of the lowest. Another strong transition lies only 0.13 eV higher, and isn't counted.", "Some polarisation reaches 1 per μm at 3.51 eV, and at 4.27 eV all of them do, a spread of 0.76 eV. The first polarisation lies along b and the last at 18° from c, 90° apart.", "Up to 11 eV, the mean ε₂, smoothed by 0.1 eV, has peaks of 3.1 at 3.9 eV, 5.7 at 5.9 eV and 3.2 at 8.6 eV.", "Spin–orbit coupling, which is left out, narrows the least direct gap by 0.20 eV, and may move the onsets by as much."]}, "run_times": {"this_property": ["HSE06 single point with band energies (48 atoms, 15 k-points, bands at 7 k-points): 97 s on 32 vCPUs (Intel Xeon).", "r²SCAN+rVV10 single point with independent-particle optics (48 atoms, 36 k-points, 18-point k-mesh for the optics, 257 bands, k·p interpolation between the k-points): 64 s on 16 vCPUs (Intel Xeon).", "r²SCAN+rVV10 single point with independent-particle optics (48 atoms, 36 k-points, 1 k-point for the optics, 75 empty bands): 68 s on 16 vCPUs (Intel Xeon).", "Together these used 87 vCPU-minutes."]}}